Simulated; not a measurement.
{"formula": "YIn5", "space_group": "Cmmm", "property": "plasma frequency and Fermi velocity", "method": {"name": "r²SCAN", "program": "The DFT code and BoltzTraP2 26.3.1", "known_error": "In our tests on 28 metals, its plasma frequencies missed the measured ones by 13% in the median and were mostly too high, most of all in the magnets Fe and FeSn, at 1.7 and 2.6 times the measured."}, "notes": ["BoltzTraP2 interpolated the bands from 4173 irreducible k-points. The sums over the Fermi surface are at 300 K, without spin–orbit coupling. The plasma frequency is Drude's, unscreened. All electrons are taken to have one mean free path λ, which isn't calculated. Correlations that make electrons heavier are left out."], "values": {"plasma_frequency_eV": 5.79, "rms_fermi_velocity_1e5_m_per_s": 8.38, "resistivity_times_mean_free_path_1e-16_ohm_m2": 13.3, "lowest_plasma_frequency_eV": 5.31, "highest_plasma_frequency_eV": 6.35, "resistivity_times_mean_free_path_along_best_axis_1e-16_ohm_m2": 11.8, "resistivity_times_mean_free_path_along_worst_axis_1e-16_ohm_m2": 16.1}, "structure": {"cell": {"a": 4.662, "b": 13.803, "c": 4.688}, "sites": [["Y", "2a", 0, 0, 0], ["In", "2c", 0.5, 0, 0.5], ["In", "4i", 0, 0.3307, 0], ["In", "4j", 0, 0.1698, 0.5]], "relaxed_in": "r²SCAN", "starting_structure": "a calculated one from the Alexandria database"}, "ground_state": {"method": "r²SCAN", "program": "dft", "energy_above_hull_meV_per_atom": 76, "magnetic_order": "none"}, "notes_on_the_results": {"notes": ["The plasma frequency is 6.35 eV along a, 5.67 along b and 5.31 along c, with a root mean square of 5.79. On their own k-mesh, these sums have 0.46 states per eV and atom at the Fermi level.", "The resistivity times λ is 11.8 × 10⁻¹⁶ Ω m² along a, 12.8 along b and 16.1 along c, with a harmonic mean of 13.3."]}, "run_times": {"this_property": ["r²SCAN single point with band energies (6 atoms, 288 k-points, bands at 99 k-points): 22 s on 4 vCPUs (Intel Xeon).", "r²SCAN single point with band energies, 9 runs (6 atoms, 288 k-points): from 7 s (bands at 320 k-points) to 22 s (bands at 2,086 k-points) on 16 vCPUs, summing to 1.9 min.", "BoltzTraP2, band interpolation and Boltzmann transport, 4 runs (6 atoms): from 7 s (4 bands, 99 irreducible k-points) to 21 s (5 bands, 1,546 irreducible k-points) on 4 vCPUs (Intel Xeon), summing to 52 s.", "BoltzTraP2, band interpolation and Boltzmann transport (6 atoms, 5 bands, 4,173 irreducible k-points): 60 s on 32 vCPUs (Intel Xeon).", "Together these used 68 vCPU-minutes."]}}